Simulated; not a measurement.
{"title": "HF turning NH₂ into NH₃, on bare β-Si₃N₄(0001) (after 2 HF)", "sort": "an anion's removal by an acid", "process": "chemical etching, by neutral molecules or atoms in a vacuum, with no ions, light or solvent", "equation": "*Si + *NH₂ + HF(g) → *Si–F + NH₃(g)", "notation": "A star marks an atom that is bound to the rest of the solid, a dot a dangling bond, and (g) one molecule or atom in the gas. A cation is written with every halogen that touches it, shared ones included, and without its other anions, so that isn't its valence.", "surface": "bare β-Si₃N₄(0001). The surface had already been through *Si + *N + HF(g) → *Si–F + *N–H. Then came *Si + *NH + HF(g) → *Si–F + *NH–H. Each earlier step gave the lowest such product that a search found, whatever its barrier.", "molecules": ["HF, hydrogen fluoride"], "series": [{"series": "A molecule parts over two of the surface's atoms (the etchant: HF; the proton's relay: none; the earlier steps: 2 × HF on one anion; the atoms to which its halves are drawn: a cation and NH₂)", "what_changes": "the surface and its site", "here": "bare β-Si₃N₄(0001); Si and NH₂"}, {"series": "A molecule parts over two of the surface's atoms (the etchant: HX; the proton's relay: none; the surface: bare β-Si₃N₄(0001); the earlier steps: 2 × HX on one N; the atoms to which its halves are drawn: Si and NH₂)", "what_changes": "the halogen X", "here": "F"}], "method": {"slab": "The slab was cut from the bulk crystal, with five atomic planes. Its lowest layers are held at the bulk's places, and their cut bonds are capped with H. Its top was annealed with the learned potential PET-MAD-S 1.6, and r²SCAN+rVV10 then chose among several forms. For this record DFT relaxed all but the 60 held atoms of the slab's 127 (Si₄₅N₆₀H₂₀F₂), in a periodic cell of 13.16 by 13.16 Å at 120° (1.50 nm²) that is 22.5 Å high. The cell's sides and the held atoms' places were set beforehand, with our DFT code, another plane-wave PAW code.", "dft": "Plane-wave PAW DFT in VASP 6.6.1, with a cutoff of 500 eV, the Γ point alone, Gaussian smearing of 0.01 eV and a dipole correction. Each gas is one molecule in a box, at the same cutoff. The PAW datasets are VASP's F_GW_new, H_GW, N_GW_new and Si, whose projectors are applied in real space on slabs. Structures were converged on r²SCAN+rVV10's own forces, to 0.03 eV/Å unless a doubt says otherwise, by our optimiser, in which a learned potential only chooses the next point. Each energy is then a single point from a fresh start, with its total moment held at a whole number. Where a closed shell on a slab had orbitals that polarise easily, or a narrow gap, a start with opposed moments was tried too, and a triplet if that won, if the gap was narrow or, in r²SCAN+rVV10, if one atom had filled and empty levels close together. A molecule with a small gap was tried at other total moments. Other methods began from r²SCAN+rVV10's moments, and on a slab kept an open shell's total. The lowest state is given, and that search can miss a lower one. The values in HSE06-D3(BJ), rev-vdW-DF2 and RPBE are such single points on r²SCAN+rVV10's structures, and not those methods' own minima or saddles. RPBE has no dispersion term, so can put a state that dispersion binds, as it does a large adsorbed molecule, far too high. Short launches in RPBE start each run, seed its spins, and print the charges of r²SCAN+rVV10's orbitals, which they then hold still. Their energies and forces, of which VASP can warn, aren't used. HSE06's exact exchange is on VASP's coarser grid (PRECFOCK = Fast), which by an estimate puts about 1% of such cases off by 0.02 to 0.05 eV, or over 10% of a small value.", "search": "Paths were searched with the potential PET-MAD (PET-MAD-S 1.6, learned from r²SCAN without spin), with D3(BJ) added. From 3 choices of reacting atoms it relaxed 304 poses with the bonds half made, tried to climb from 23 of them to saddles, and drove the bonds from 30 other starts, and found 8 paths, repeats included. The choices were of these sorts: over two bonded atoms; over two atoms that aren't bonded. One of the lowest paths was then tried in DFT. A path, or another reaction altogether, may exist. Beside those counts, a second search from 30 new starts, with another learned potential, offered DFT no further path. The lowest product was also sought by a second search, from new starts.", "zero_point_terms": "They are harmonic, from the vibrations of 13 atoms at and around the reacting bonds, with all the others held. DFT's are from central differences of 0.03 Å, which soften the turning of an X–H, so that a free H₂'s or HF's reads up to about 200i cm⁻¹. "}, "known_errors": ["This sort of step hasn't been checked against measurements. Where 17 saddles from the same search were set against experiments, mostly for small molecules on silicon and metals, r²SCAN+rVV10's energy from the gas was off by 0.38 eV on average (70% of their mean size), and too low in 16. These checks, and any counts of repeated searches, are from calculations in our DFT code, another code. The quickest 26 of 28 steps that were searched afresh in both codes had the same sort of outcome, though in one a search found only a part of the path. Their r²SCAN+rVV10 barriers and other energies differed by a mean 0.018 eV (under 2%), and by at most 0.05 eV but for two reaction energies (0.13 and 0.28 eV), whose searches probably found different products. The other 2 weren't compared.", "In a random 44 steps with a whole barrier, a harder search from another seed moved that by a mean 0.04 eV (3%), and lowered no highest saddle by over 0.05 eV, but in two it found only a barrier 0.3 or 0.5 eV (5 or 48%) higher. Of eight with a partial or stray path, it lowered one by 1.05 eV (75% of those barriers' mean). Of 11 with no barrier, it gave a saddle in one. ", "Energies are electronic ones, extrapolated to no smearing, with no zero-point, thermal or entropy terms and no spin–orbit coupling. They hold for this slab and coverage, and the slab's size wasn't varied for this case.", "A surface that earlier steps prepared may not be in its lowest form. "], "reacting_bonds": {"mechanism_searched": "The molecule's F goes to Si. Its H goes to NH₂, which leaves as NH₃.", "where_the_product's_search_began": "over two bonded atoms", "bonds_to_form": ["Si86–F128", "N97–H129"], "bonds_to_break": ["F128–H129"], "bonds_free_to_break_or_stay": ["N97–Si70", "N97–Si86"]}, "outcome": "No path for this step was found, so the barrier is unknown. The search ended thus: “It reacted in another way first.” The product is the lowest that a separate search with the potential found, relaxed by DFT.", "values": [{"quantity": "barrier", "definition": "No path was found.", "eV": null}, {"quantity": "adsorption energy", "definition": "The energy of the adsorbed complex less that of the reactants apart. It's negative where the gas binds, before it reacts. Only places near the reacting sites were searched.", "eV": {"r²SCAN+rVV10": -0.76, "HSE06-D3(BJ)": -0.68, "rev-vdW-DF2": -0.69, "RPBE": -0.32}, "agreement": "The slab's 3 methods with dispersion agree on the sign, and span 0.08 eV, or 11% of r²SCAN+rVV10's value. RPBE, without dispersion, has the same sign as r²SCAN+rVV10.", "zero_point_term_to_add_eV": {"r²SCAN+rVV10": 0.07}}, {"quantity": "reaction energy, with further reactions", "definition": "The energy of the products apart less that of the reactants apart. It's negative where the step releases energy. It isn't that of the equation as written, since other bonds have changed too (in the surface after the step, Si86–F128 parted).", "eV": {"r²SCAN+rVV10": -0.39, "HSE06-D3(BJ)": -0.23, "rev-vdW-DF2": -0.35, "RPBE": -0.61}, "agreement": "The slab's 3 methods with dispersion agree on the sign, and span 0.16 eV, or 41% of r²SCAN+rVV10's value. RPBE, without dispersion, has the same sign as r²SCAN+rVV10.", "zero_point_term_to_add_eV": {"r²SCAN+rVV10": -0.01}}], "states": {"about": "All of these are r²SCAN+rVV10's, unless a key names another method. An atom's number is its place in the cell, and a bonded neighbour is any atom within about 1.3 times the sum of the covalent radii, which at a saddle can be a mere contact. Energies count from the surface before the step, with any arriving gas far away. Stiff vibrations are the harmonic ones above 1300 cm⁻¹, of the atoms around the reacting bonds alone. A slab's gap and edges are those of the whole thin slab at its k-points, surface states and underside included, so they aren't the material's own. Where a molecule has no bound empty level, its LUMO is a state of its box. The dipole is the whole cell's, and is positive where its positive end is on top. Bader's charges are from VASP's smooth valence density, in basins that critic2 found, and in tests lay up to 0.23 e from those of our DFT code (about 6% of Si's, and 10% of H's). ", "in_order": [{"state": "the surface before the step", "is": "a minimum", "lengths_Å": {"N97–Si70": 1.86, "N97–Si86": 1.83}, "stiff_vibrations_per_cm": [1572, 3254, 3398], "bonded_neighbours_Å": {"Si70": "N73 1.70, N84 1.70, N55 1.73, N97 1.86", "Si86": "F124 1.57, N80 1.70, N95 1.74, N97 1.83", "N97": "H125 1.02, H127 1.03, Si86 1.83, Si70 1.86"}, "bader_charges_e": {"Si70": 3.08, "Si86": 3.13, "N97": -1.77}, "gap_eV": {"r²SCAN+rVV10": 2.55, "HSE06-D3(BJ)": 3.45}, "band_edges_from_the_vacuum_eV": {"r²SCAN+rVV10": {"highest_filled": -6.11, "lowest_empty": -3.56}, "HSE06-D3(BJ)": {"highest_filled": -6.68, "lowest_empty": -3.22}}, "dipole_e_Å": -1.19}, {"state": "the arriving gas", "is": "a molecule of HF", "lengths_Å": {"F128–H129": 0.92}, "stiff_vibrations_per_cm": [4055], "bonded_neighbours_Å": {"F128": "H129 0.92", "H129": "F128 0.92"}, "bader_charges_e": {"F128": -0.77, "H129": 0.77}, "homo_lumo_gap_eV": {"r²SCAN+rVV10": 9.72, "HSE06-D3(BJ)": 10.73}}, {"state": "the adsorbed complex", "is": "a minimum off the path, the lowest that was found with the gas whole, which may lie at another site", "energy_eV": -0.76, "lengths_Å": {"F128–H129": 0.98, "H129–N103": 1.67, "F128–H125": 2.03}, "stiff_vibrations_per_cm": [1561, 2921, 3242, 3265], "bonded_neighbours_Å": {"N103": "Si93 1.62, Si67 1.69", "H125": "N97 1.04", "F128": "H129 0.98", "H129": "F128 0.98"}, "bader_charges_e": {"N103": -2.16, "H125": 0.53, "F128": -0.81, "H129": 0.74, "sum over the atoms from the gas": -0.07}, "gap_eV": {"r²SCAN+rVV10": 2.64, "HSE06-D3(BJ)": 3.54}, "dipole_e_Å": -1.39}, {"state": "the surface after the step", "is": "a minimum", "lengths_Å": {"Si86–F128": 2.69}, "bonded_neighbours_Å": {"Si70": "F128 1.61, N73 1.70, N84 1.71, N55 1.75", "Si86": "F124 1.56, N80 1.71, N95 1.76, N101 1.82", "F128": "Si70 1.61"}, "bader_charges_e": {"Si70": 3.14, "Si86": 3.13, "F128": -0.86}, "gap_eV": {"r²SCAN+rVV10": 1.27, "HSE06-D3(BJ)": 2.14}, "band_edges_from_the_vacuum_eV": {"r²SCAN+rVV10": {"highest_filled": -6.2, "lowest_empty": -4.93}, "HSE06-D3(BJ)": {"highest_filled": -6.76, "lowest_empty": -4.62}}, "dipole_e_Å": -1.33, "other_bonds_since_the_reactants": "Si70–F128 and Si86–N101 formed"}, {"state": "the leaving gas", "is": "a molecule of NH₃", "lengths_Å": {"N97–H129": 1.01}, "stiff_vibrations_per_cm": [1662, 1666, 3449, 3571, 3572], "bonded_neighbours_Å": {"N97": "H125 1.01, H129 1.01, H127 1.01", "H129": "N97 1.01"}, "bader_charges_e": {"N97": -1.25, "H129": 0.41}, "homo_lumo_gap_eV": {"r²SCAN+rVV10": 6.21, "HSE06-D3(BJ)": 6.75}}]}, "structures": {"about": "Positions in Å of the reacting groups and the atoms that hold them, with the vacuum along +z. The minima and saddles are r²SCAN+rVV10's. The slab is periodic in its plane, so two bonded atoms may be printed a cell apart.", "the surface before the step": "N55 -0.22 9.98 10.11; Si70 -1.24 10.01 11.51; N73 -2.19 11.41 11.63; N80 1.95 8.99 11.59; N84 -2.20 8.61 11.58; Si86 1.64 9.82 13.04; N95 2.20 11.46 13.23; N97 -0.19 10.00 13.04; N101 4.53 9.98 13.01; F124 1.86 9.04 14.37; H125 -0.50 10.81 13.59; H127 -0.55 9.22 13.61", "the surface after the step": "N55 -0.22 9.98 10.11; Si70 -1.22 10.02 11.54; N73 -2.21 11.41 11.61; N80 2.01 8.96 11.58; N84 -2.20 8.63 11.58; Si86 2.43 9.73 13.05; N95 2.23 11.46 13.27; N101 4.22 10.01 12.89; F124 2.01 9.00 14.36; F128 -0.23 10.04 12.80"}, "run_times": ["search for the lowest product with the learned potential PET-MAD and D3(BJ), 3 runs (125 to 129 atoms): 335 to 563 s each on 16 vCPUs (AMD EPYC).", "r²SCAN+rVV10 relaxation in VASP, with the learned potential PET-MAD choosing the steps, 2 runs (123 to 125 atoms): 501 to 736 s each on 16 vCPUs (AMD EPYC, Intel Xeon).", "r²SCAN+rVV10 single point in VASP, after a rough start in RPBE, 16 runs (123 to 129 atoms): 241 to 452 s each on 32 vCPUs (AMD EPYC, Intel Xeon).", "r²SCAN+rVV10 relaxation of a molecule in VASP, with the learned potential PET-MAD choosing the steps, 3 runs (2 to 4 atoms): 79 to 112 s each on 8 vCPUs (AMD EPYC).", "r²SCAN+rVV10 single point of a molecule in VASP, after a rough start in RPBE, 3 runs (2 to 4 atoms): 94 to 99 s each on 8 vCPUs (AMD EPYC, Intel Xeon).", "r²SCAN+rVV10 relaxation in VASP, with the learned potential PET-MAD choosing the steps, 14 runs (125 to 129 atoms): 245 to 1,828 s each on 32 vCPUs (AMD EPYC, Intel Xeon).", "relaxations with the learned potential PET-MAD and D3(BJ) (127 atoms): 389 s on 8 vCPUs (AMD EPYC).", "search for the step's paths with the learned potential PET-MAD and D3(BJ), 2 runs (129 atoms): 5,254 to 6,508 s each on 16 vCPUs (AMD EPYC, Intel Xeon).", "starts for a second search with the learned potential PET-MAD and D3(BJ), 2 runs (129 atoms): 347 to 490 s each on 8 vCPUs (AMD EPYC).", "searches for saddles and their ends with a learned potential, and not DFT, 2 runs (129 atoms): 119 to 167 s each on one shared H100.", "r²SCAN+rVV10 search for saddles and their ends in VASP, with the learned potential PET-MAD choosing the steps, 2 runs (129 atoms): 4,023 to 5,883 s each on 32 vCPUs (AMD EPYC, Intel Xeon).", "first guesses at the step's saddles with the learned potential PET-MAD and D3(BJ) (129 atoms): 377 s on 16 vCPUs (AMD EPYC).", "relaxations with a learned potential, and not DFT (125 atoms): 12 s on one shared H100.", "checks of the proposed structures with the learned potential PET-MAD and D3(BJ) (129 atoms): 53 s on 8 vCPUs (AMD EPYC).", "rev-vdW-DF2 single point in VASP, after a rough start in RPBE, 5 runs (125 to 129 atoms): 181 to 481 s each on 16 vCPUs (AMD EPYC, Intel Xeon).", "RPBE single point in VASP, after a rough start in RPBE, 5 runs (125 to 129 atoms): 154 to 470 s each on 16 vCPUs (AMD EPYC, Intel Xeon).", "HSE06-D3(BJ) single point in VASP, after a rough start in RPBE, 5 runs (125 to 129 atoms): 376 to 539 s each on 32 vCPUs (AMD EPYC, Intel Xeon).", "rev-vdW-DF2 single point of a molecule in VASP, after a rough start in RPBE, 2 runs (2 to 4 atoms): 34 to 53 s each on 8 vCPUs (AMD EPYC).", "RPBE single point of a molecule in VASP, after a rough start in RPBE, 2 runs (2 to 4 atoms): 20 to 28 s each on 8 vCPUs (AMD EPYC).", "HSE06-D3(BJ) single point of a molecule in VASP, after a rough start in RPBE, 2 runs (2 to 4 atoms): 30 to 43 s each on 8 vCPUs (AMD EPYC).", "r²SCAN+rVV10 force constants by finite differences in VASP, 4 runs (125 to 129 atoms): 3,973 to 6,853 s each on 32 vCPUs (AMD EPYC, Intel Xeon).", "r²SCAN+rVV10 force constants by finite differences in VASP, 2 runs (2 to 4 atoms): 263 to 719 s each on 8 vCPUs (AMD EPYC)."]}